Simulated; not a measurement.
{"fragment": "Mo(PhEt)", "formula": "MoC8H10", "abbreviations": {"PhEt": "ethylbenzene, C8H10"}, "face": "Mo(321)", "about": "Part of a network of reactions for the thermal atomic layer deposition of Mo on itself. The slab was cut from the crystal at rev-vdW-DF2's lattice (a = 3.149 Å), and is 8.2 Å thick, with its lowest 45% of atoms held. It has narrow (110) terraces, between close-packed steps. In rev-vdW-DF2's tests of this slab with Cl, CO and an adatom, a finer k-mesh than the energies' moved an energy of adsorption by up to 0.02 eV (0.9%), a wider cell (where the site was the same) by 0.010 eV (0.5%), and more held layers by 0.007 eV (0.4%), where the percentages are of those energies' mean size.", "method": "Plane-wave PAW DFT. rev-vdW-DF2 made the structures and vibrations, from starts that learned potentials proposed, and r²SCAN+rVV10, optB88-vdW and RPBE are single points on those structures. optB88-vdW is close kin to rev-vdW-DF2, so their agreement shows little, and RPBE has no dispersion, so it binds large fragments too weakly. A star marks what is adsorbed. Each fragment is alone in its cell on a clean face, where a film that grows is crowded and rough. Energies are electronic, with no zero-point energy unless they say so. The slab is Mo66, with its lowest 30 atoms held, in a cell of 1.11 nm² by 27.5 Å, with a dipole correction. Its k-mesh is 2×2 shifted for structures and 3×3 for energies, which are extrapolated from a Gaussian smearing of 0.2 eV. Each energy had a search for lower electronic states. rev-vdW-DF2's also tested for a magnet, and the other methods have spin only where it found one. Free molecules and solids were relaxed in rev-vdW-DF2 too, in cells and meshes of their own, and each method has one cutoff for them and the slab. Atoms count as bonded within 1.22 times the sum of their covalent radii plus 0.1 Å, and hollows of different stacking aren't told apart. Wavenumbers are with the slab held still, so by the reduced mass the stretch of a bond to one of its atoms is too low, by up to about half where that atom is much the lighter.", "search": "The learned potential PET-MAD relaxed 112 starts, which were made by docking it at random sites. It then tried 96 changes to the lowest. Another learned potential relaxed 144 more starts. DFT relaxed 7 of the proposed structures. Its state came from none of those searches' starts, but from a second search or a saddle's descent.", "known_errors": ["Against 9 binding energies of H, O and small molecules on Ru, Rh and Ir, derived from measurements, the mean absolute error was 0.33 eV (29% of the mean size) in rev-vdW-DF2, 0.49 (43%) in r²SCAN+rVV10, 0.33 (29%) in optB88-vdW and 0.29 (25%) in RPBE. In rev-vdW-DF2, all of them were too strong. RPBE's error is mostly that of NH₃ and two alkanes, which it binds too weakly or not at all. In rev-vdW-DF2, 7 differences between them of over 0.2 eV (0.61 on average) were 25% off, and 100% had the right sign. So rev-vdW-DF2 missed our pass mark (0.2 eV and 25%, with differences under 50% off and 85% right in sign). Trends between faces are barely tested. No measured case had a halogen, a precursor or a large ligand, or was on Mo or a compound.", "In all 26 whole reactions that were checked against tabulated enthalpies (of metal halides, carbonyls and RuO₄), all four methods put the way from the gaseous precursor to the film too far uphill, by a mean 1.6 to 1.9 eV a molecule (47% to 57% of the mean size). Their spread doesn't show this error, and how it's shared among the steps is unknown.", "A random 75 early fragments were searched again, about three times as hard and from another seed. In rev-vdW-DF2 that found a state over 0.1 eV lower (3% of a mean formation energy) in 6 of them, by at most 0.8 eV. The larger ones among them had had about 50 to 65 starts on PET-MAD, where later ones have 112."], "first_starts_that_became_something_else_on_PET-MAD": {"Mo([CH3][CH2][C]1[CH][CH]2[CH][CH][CH]12)*": 1, "Mo(cyclo[C(CH2CH3)CHCHCCHCH])* + H*": 1, "MoH(cyclo[C(CH2CH3)CHCHCCHCH])*": 1}, "formation_energy_eV": {"reaction": "Mo(solid) + 8 CH4(g) → Mo(PhEt)* + 11 H2(g)", "rev-vdW-DF2": 5.24, "r²SCAN+rVV10": 5.95, "optB88-vdW": 5.37, "RPBE": 8.18, "range": "2.94 eV, 48% of their mean size (0.71 eV without RPBE)", "signs": "agree"}, "in_rev-vdW-DF2": {"bonded": "Mo to 6 Mo; C to 1 Mo (×3); H to 1 Mo; C to 2 Mo (×4)", "bonds_to_the_slab_Å": {"Mo1–Mo(s)": [2.4, 2.53, 2.74, 2.83, 3.01, 3.11], "C6–Mo(s)": [2.62], "H8–Mo(s)": [2.08], "C9–Mo(s)": [2.38, 2.48], "C10–Mo(s)": [2.38, 2.55], "C12–Mo(s)": [2.4, 2.51], "C14–Mo(s)": [2.19], "C16–Mo(s)": [2.45, 2.69], "C18–Mo(s)": [2.21]}, "own_bonds_Å": {"C2–C6": 1.52, "C6–H8": 1.16, "C6–C9": 1.52, "C9–C10": 1.49, "C10–C12": 1.48, "Mo1–C14": 2.64, "C12–C14": 1.47, "C14–C16": 1.48, "C9–C18": 1.44, "C16–C18": 1.44}, "bader_charge_e": -1.24, "bader_charges_e": {"Mo1": -0.01, "C2": 0.02, "C6": 0.0, "C9": -0.21, "C10": -0.24, "C12": -0.22, "C14": -0.25, "C16": -0.21, "C18": -0.19}, "work_function_eV": {"clean": 4.45, "with_it": 3.67}, "d_band_centre_of_the_bonded_atoms_when_clean_eV": -0.19, "largest_move_of_a_slab_atom_Å": 0.19, "wavenumbers_cm-1": "75 89 106 109 124 147 196 209 248 251 260 279 336 414 437 496 509 550 589 674 696 744 764 795 811 846 891 930 946 974 1016 1060 1065 1081 1110 1202 1207 1236 1260 1288 1308 1329 1364 1382 1440 1443 1520 2328 2642 2882 2900 2937 3003 3008 3014 3023 3076", "poses_and_their_eV_above_it_on_the_structures_mesh": [["Mo to 6 Mo; C to 1 Mo (×3); H to 1 Mo; C to 2 Mo (×4)", 0.0], ["Mo to 6 Mo; C to 1 Mo (×5)", 0.2], ["Mo to 6 Mo", 0.31], ["Mo to 6 Mo; C to 1 Mo (×3); C to 2 Mo", 0.4], ["Mo to 6 Mo; C to 1 Mo (×4); C to 2 Mo (×2)", 0.53], ["Mo to 6 Mo; C to 2 Mo; C to 1 Mo (×2)", 0.57]], "structure_Å": "Mo1 0.00 0.00 0.71; C2 0.84 7.50 3.13; H3 0.60 8.52 3.45; H4 1.56 7.57 2.31; H5 1.31 6.98 3.98; C6 -0.43 6.78 2.69; H7 -1.13 6.66 3.54; H8 -1.04 7.52 2.04; C9 -0.25 5.43 2.02; C10 -1.50 4.71 1.64; H11 -2.42 5.03 2.14; C12 -1.43 3.26 1.38; H13 -2.37 2.71 1.55; C14 -0.21 2.47 1.62; H15 -0.33 1.57 2.29; C16 1.02 3.27 1.83; H17 1.90 2.70 2.20; C18 0.95 4.65 2.22; H19 1.81 5.10 2.73; Mo(s) -0.93 0.14 -1.50; Mo(s) 1.10 -1.82 -1.42; Mo(s) 0.00 2.54 -0.55; Mo(s) 2.03 0.58 -0.68; Mo(s) -2.95 -0.72 0.03; Mo(s) -0.91 -2.49 0.04; Mo(s) -0.96 6.69 0.13; Mo(s) 1.15 4.92 0.04; Mo(s) -1.87 4.40 -0.69"}, "notes_on_the_results": {"doubts": ["It has a ring that lies on the slab, and holds its Mo by only one carbon, so it's well on the way to splitting."]}, "run_times": ["a search for a fragment's poses with the learned potential PET-MAD (85 atoms): 613 s on 16 vCPUs (AMD EPYC).", "relaxations with a learned potential, and not DFT (85 atoms): 30 s on one shared H100.", "rev-vdW-DF2 relaxation of a slab, 8 runs (66 to 85 atoms): 29 to 1,999 s each on 16 vCPUs (AMD EPYC, Intel Xeon).", "rev-vdW-DF2 single point on a slab, with a search for lower electronic states, 3 runs (66 to 85 atoms): 27 to 484 s each on 16 vCPUs (AMD EPYC).", "r²SCAN+rVV10 single point on a slab, with a search for lower electronic states, 2 runs (66 to 85 atoms): 185 to 243 s each on 16 vCPUs (AMD EPYC).", "optB88-vdW single point on a slab, with a search for lower electronic states, 2 runs (66 to 85 atoms): 40 to 63 s each on 16 vCPUs (AMD EPYC).", "RPBE single point on a slab, with a search for lower electronic states, 2 runs (66 to 85 atoms): 35 to 68 s each on 16 vCPUs (AMD EPYC).", "rev-vdW-DF2 force constants of an adsorbate by finite differences in the DFT code, 4 runs (85 atoms): 374 to 1,286 s each on 16 vCPUs (AMD EPYC, Intel Xeon)."]}